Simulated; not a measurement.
{"material": "amorphous SiO₂/largely crystalline HfO₂ with an oxide layer of 75% Sr and 25% Y", "family": "dipole layers between amorphous silica and largely crystalline hafnia", "design": {"dopant": "Y", "codopant": "Sr", "share": 75}, "added_cations_1e14_per_cm2": {"Sr": 5.44, "Y": 1.81}, "method": "Learned potentials made this structure. NEP89 quenched the two films, and PET-MAD relaxed them, and then, with every mass set to 25 u, melted the middle of the stack at 5000 K, held it at 3200 K for 4.5 ps, cooled it to 1400 K in 9 ps and then to 100 K, and relaxed it. r²SCAN at 500 eV (PAW, Γ point, dipole correction) then relaxed it for up to 12 steps, towards 0.12 eV/Å. Atoms tagged 0 stayed where the potentials put them, and those tagged 2 moved as one body. The undoped stacks' and crystalline oxides' values were calculated beforehand in the DFT code, with the same PAW files. A threshold shift is the vacuum step of a blank, which is the same stack with a layer of HfO₂, less this stack's.", "check_against_measurements": "This method missed its check: for six elements, differences between mean shifts were 0.32 V off, where 0.25 was allowed and predicting no change gives 0.44. That supports a large change's direction, and not its size. The other quantities are unchecked. Measured with Sr alone, in other stacks: the most negative of five caps of unknown dose (Kirsch et al., Applied Physics Letters, 2008), whose shifts were 0.25 to 0.6 V in size (Sivasubramani et al., VLSI Symposium 2007). Measured with Y alone, in other stacks: −0.14 V for 0.1 nm of its oxide, and −0.22 V for 0.7 nm (Zheng et al., IEEE Transactions on Electron Devices, 2022).", "limits": "There is no silicon channel, gate metal or fixed charge, and the layer was put at the interface by hand. The potentials have no explicit long-range electrostatics. PET-MAD's energies favour large dipoles more than r²SCAN's do, so it probably exaggerates differences between layers. The slab's free faces can set its gap. The melt's height is fixed by an assumed volume for each oxide, which the added thickness mostly repeats.", "note": "This is one small glass. Its step scatters from glass to glass by 0.6 to 1.2 V, depending on the layer, so only the mean of many is a prediction. A state's shares are as the DFT code divides it among the atoms, and another division would give other shares.", "zero_of_the_shifts": "The blank only adds HfO₂ to HfO₂, which should shift nothing, yet its vacuum step lies 0.26 ± 0.05 V from that of the stack with no layer, for an unknown cause. So the zero of these shifts is unsure by about that much, and those from the blank were mostly more negative than the measured ones.", "threshold_shift_of_all_cells_V": {"mean": -1.021, "standard_error": 0.069, "cells": 126, "mean_from_the_stack_with_no_layer": -0.76}, "r2SCAN": {"vacuum_step_hafnia_less_silica_eV": -0.556, "slab_gap_eV": 4.382, "highest_filled_state_shares": {"O": 0.94, "Si": 0.04, "Hf": 0.0, "Sr": 0.01, "Y": 0.01}, "lowest_empty_state_shares": {"O": 0.53, "Si": 0.03, "Hf": 0.37, "Sr": 0.06, "Y": 0.01}, "threshold_shift_V": -0.783, "largest_force_left_eV_per_angstrom": 0.063, "dopants": {"Sr": {"effective_coordination_number": 5.4, "oxygen_bond_angstrom": 2.53, "share_of_its_oxygens_on_Si": 0.57, "share_of_its_oxygens_on_Hf": 0.53}, "Y": {"effective_coordination_number": 5.51, "oxygen_bond_angstrom": 2.257, "share_of_its_oxygens_on_Si": 0.73, "share_of_its_oxygens_on_Hf": 0.45}}, "Si_O_Si_bridges": 40, "oxygens_on_one_Si": 16, "O_O_bonds": 0}, "structure_from_the_learned_potentials": {"cell_angstrom": [10.5, 10.5, 30.0], "elements": "O Si O O O O Si O O O Si O O O Si O O Si O Si O Si O O O Si O Si Si O Si Si O O O O Si O O O O O Si O O O O O Si Si Si Si O O O O O O O O Si O O Si Si Si O O Si O Si O Hf O O O Hf Hf Hf O O O Hf Hf O O O Hf Hf O O Hf O O O O Hf O O Hf Hf Hf O O O O O O Hf O Hf O O O O O Hf O Hf Hf O Hf O Hf O O O O O O Hf O Hf O O O O O Hf Hf O O O O O O Sr O Sr O Y O O Sr Y Sr Sr O O Sr O", "tags": "10101111011001011011101010001011110111000010000100101010010000010110110022222221112212211212111112211222112221112121212121212121221122121211121111111111111111111", "positions_angstrom": [[4.231, 3.368, 15.287], [9.276, 6.598, 9.157], [3.531, 0.775, 11.493], [2.996, 5.014, 5.44], [9.964, 0.864, 9.595], [8.572, 8.289, 12.452], [8.251, 4.716, 14.567], [9.832, 0.185, 12.998], [1.563, 6.036, 7.171], [8.792, 6.277, 10.677], [3.5, 7.923, 14.682], [9.256, 2.443, 7.724], [2.486, 1.594, 9.164], [6.662, 9.583, 16.168], [8.118, 1.306, 7.613], [7.87, 0.105, 11.251], [4.267, 5.56, 12.66], [5.619, 5.34, 8.711], [6.146, 1.651, 15.199], [2.688, 0.232, 10.212], [7.26, 10.208, 13.665], [3.418, 9.474, 7.694], [5.317, 2.701, 12.876], [8.483, 7.932, 8.638], [2.266, 4.861, 14.38], [4.455, 5.193, 6.143], [5.246, 6.572, 5.78], [1.819, 4.564, 6.507], [2.625, 3.348, 14.928], [4.248, 5.209, 7.801], [5.587, 2.99, 14.386], [0.149, 2.311, 10.047], [9.304, 3.505, 14.603], [1.087, 2.287, 11.327], [0.328, 7.123, 9.103], [6.553, 6.704, 12.169], [8.519, 9.929, 12.633], [4.469, 7.715, 10.979], [0.644, 3.569, 9.012], [4.739, 2.2, 7.857], [10.146, 8.079, 6.729], [4.772, 8.794, 7.118], [8.15, 6.755, 12.09], [6.522, 4.073, 8.192], [7.016, 1.912, 6.579], [3.622, 9.763, 9.297], [6.17, 6.789, 8.239], [9.065, 2.707, 10.713], [5.922, 2.996, 7.101], [5.887, 7.631, 6.865], [8.466, 1.221, 10.226], [8.675, 8.676, 7.213], [0.932, 0.322, 15.208], [8.685, 10.321, 7.262], [1.422, 10.051, 10.858], [0.257, 4.085, 6.404], [2.465, 3.141, 7.028], [4.08, 6.612, 15.496], [2.119, 8.528, 7.547], [7.323, 1.287, 9.028], [10.026, 3.853, 7.858], [3.101, 0.407, 6.961], [5.366, 3.873, 5.841], [5.081, 6.389, 11.491], [0.922, 7.451, 7.61], [7.041, 0.315, 15.178], [8.608, 5.585, 13.15], [9.201, 5.213, 8.258], [2.67, 5.798, 13.066], [5.324, 5.223, 10.298], [3.167, 1.871, 7.709], [7.318, 8.254, 6.375], [9.715, 2.512, 23.03], [8.36, 9.516, 24.491], [3.109, 6.012, 24.501], [8.36, 6.012, 24.492], [9.728, 6.011, 23.024], [7.058, 4.259, 24.13], [9.728, 9.513, 23.022], [4.345, 5.852, 20.934], [0.096, 7.892, 18.436], [4.553, 9.64, 20.869], [1.813, 7.762, 24.131], [7.065, 7.762, 24.122], [9.773, 6.149, 20.904], [8.301, 0.776, 22.541], [5.91, 2.514, 24.559], [1.701, 2.708, 18.41], [0.534, 7.882, 20.329], [3.052, 4.254, 22.55], [1.311, 5.97, 16.866], [1.805, 0.764, 24.138], [9.812, 9.55, 20.812], [0.959, 3.977, 19.86], [7.211, 4.424, 19.807], [9.366, 2.428, 20.819], [0.955, 9.375, 16.477], [0.657, 2.512, 24.56], [5.58, 4.26, 22.746], [3.081, 0.606, 20.361], [2.732, 4.63, 20.569], [4.475, 6.012, 23.028], [0.332, 4.26, 22.748], [5.92, 6.017, 24.55], [9.816, 8.402, 15.983], [1.245, 1.278, 19.947], [3.064, 7.764, 22.546], [5.579, 0.766, 22.746], [4.463, 2.514, 23.037], [9.065, 5.314, 18.374], [9.791, 0.854, 19.643], [3.526, 7.464, 18.314], [5.921, 9.511, 24.552], [1.778, 3.021, 16.307], [5.59, 7.764, 22.734], [8.466, 0.65, 15.88], [7.058, 0.765, 24.129], [2.148, 9.153, 20.184], [4.475, 9.514, 23.03], [8.417, 9.51, 17.306], [3.101, 2.515, 24.519], [3.311, 5.931, 17.224], [8.302, 4.253, 22.542], [9.236, 4.355, 20.146], [0.668, 6.016, 24.555], [3.327, 1.398, 18.516], [3.109, 9.515, 24.502], [3.945, 2.558, 20.833], [0.331, 0.766, 22.747], [3.05, 0.776, 22.551], [6.888, 6.126, 18.757], [7.875, 7.604, 17.673], [1.807, 4.259, 24.137], [8.352, 2.514, 24.51], [7.968, 0.076, 18.934], [0.342, 7.763, 22.737], [10.323, 10.442, 17.764], [8.315, 7.764, 22.537], [3.843, 7.736, 20.236], [9.923, 6.523, 17.07], [5.933, 7.518, 19.752], [0.667, 9.51, 24.553], [3.195, 4.256, 18.552], [10.184, 2.436, 18.103], [2.455, 7.339, 13.542], [4.739, 8.684, 14.043], [6.381, 7.23, 15.432], [2.655, 8.73, 15.78], [0.012, 4.064, 12.526], [2.002, 6.49, 20.381], [10.181, 1.965, 15.943], [8.504, 5.834, 15.677], [5.51, 5.444, 17.579], [5.334, 3.04, 18.77], [1.452, 0.502, 12.831], [3.574, 3.238, 11.369], [7.092, 9.298, 20.816], [1.86, 5.241, 11.829], [2.139, 2.406, 13.731], [5.287, 9.697, 11.924], [6.696, 4.23, 14.631]]}, "structure_after_r2SCAN": {"cell_angstrom": [10.5, 10.5, 30.0], "elements": "O Si O O O O Si O O O Si O O O Si O O Si O Si O Si O O O Si O Si Si O Si Si O O O O Si O O O O O Si O O O O O Si Si Si Si O O O O O O O O Si O O Si Si Si O O Si O Si O Hf O O O Hf Hf Hf O O O Hf Hf O O O Hf Hf O O Hf O O O O Hf O O Hf Hf Hf O O O O O O Hf O Hf O O O O O Hf O Hf Hf O Hf O Hf O O O O O O Hf O Hf O O O O O Hf Hf O O O O O O Sr O Sr O Y O O Sr Y Sr Sr O O Sr O", "tags": "10101111011001011011101010001011110111000010000100101010010000010110110022222221112212211212111112211222112221112121212121212121221122121211121111111111111111111", "positions_angstrom": [[4.434, 3.739, 15.154], [9.276, 6.598, 9.157], [3.701, 0.933, 11.431], [2.996, 5.014, 5.44], [10.016, 0.906, 9.62], [8.651, 8.437, 12.426], [8.464, 5.072, 14.66], [10.015, 0.288, 13.003], [1.563, 6.036, 7.171], [8.846, 6.327, 10.693], [3.64, 8.243, 14.575], [9.256, 2.443, 7.724], [2.486, 1.594, 9.164], [6.841, 10.088, 16.256], [8.118, 1.306, 7.613], [7.967, 0.221, 11.294], [4.326, 5.791, 12.607], [5.619, 5.34, 8.711], [6.313, 1.983, 15.026], [2.781, 0.295, 10.245], [7.461, 10.376, 13.73], [3.418, 9.474, 7.694], [5.568, 3.128, 12.759], [8.483, 7.932, 8.638], [2.38, 5.228, 14.348], [4.455, 5.193, 6.143], [5.246, 6.572, 5.78], [1.819, 4.564, 6.507], [2.817, 3.744, 14.896], [4.248, 5.209, 7.801], [5.8, 3.368, 14.287], [0.197, 2.352, 10.089], [9.534, 3.879, 14.721], [1.146, 2.403, 11.359], [0.328, 7.123, 9.103], [6.688, 6.714, 12.206], [8.677, 10.069, 12.663], [4.772, 7.867, 10.878], [0.644, 3.569, 9.012], [4.739, 2.2, 7.857], [10.146, 8.079, 6.729], [4.772, 8.794, 7.118], [8.27, 6.887, 12.106], [6.522, 4.073, 8.192], [7.016, 1.912, 6.579], [3.622, 9.763, 9.297], [6.17, 6.789, 8.239], [9.103, 2.773, 10.701], [5.922, 2.996, 7.101], [5.887, 7.631, 6.865], [8.51, 1.296, 10.217], [8.675, 8.676, 7.213], [1.185, 0.694, 15.26], [8.685, 10.321, 7.262], [1.561, 10.154, 11.009], [0.257, 4.085, 6.404], [2.465, 3.141, 7.028], [4.248, 6.993, 15.46], [2.119, 8.528, 7.547], [7.323, 1.287, 9.028], [10.026, 3.853, 7.858], [3.101, 0.407, 6.961], [5.366, 3.873, 5.841], [5.239, 6.51, 11.459], [0.922, 7.451, 7.61], [7.243, 0.695, 15.146], [8.849, 5.845, 13.212], [9.201, 5.213, 8.258], [2.748, 6.097, 12.989], [5.373, 5.284, 10.3], [3.167, 1.871, 7.709], [7.318, 8.254, 6.375], [9.89, 3.409, 23.058], [8.536, 10.413, 24.518], [3.285, 6.909, 24.528], [8.535, 6.909, 24.52], [9.903, 6.908, 23.051], [7.234, 5.157, 24.157], [9.903, 10.41, 23.049], [4.515, 6.734, 20.938], [0.228, 8.6, 18.45], [4.718, 10.516, 20.894], [1.988, 8.659, 24.158], [7.24, 8.66, 24.149], [9.925, 7.035, 20.945], [8.477, 1.673, 22.568], [6.086, 3.411, 24.586], [1.88, 3.505, 18.436], [0.691, 8.722, 20.356], [3.227, 5.152, 22.577], [1.448, 6.637, 16.941], [1.981, 1.661, 24.165], [9.997, 10.405, 20.83], [1.136, 4.799, 19.882], [7.326, 5.252, 19.946], [9.543, 3.242, 20.813], [1.202, 9.798, 16.61], [0.833, 3.409, 24.588], [5.756, 5.157, 22.773], [3.257, 1.463, 20.407], [2.904, 5.476, 20.593], [4.651, 6.91, 23.056], [0.507, 5.157, 22.775], [6.095, 6.914, 24.578], [10.025, 8.958, 16.019], [1.423, 2.083, 19.94], [3.24, 8.662, 22.574], [5.755, 1.663, 22.773], [4.639, 3.411, 23.065], [9.202, 6.0, 18.489], [9.975, 1.678, 19.6], [3.625, 8.323, 18.301], [6.096, 10.408, 24.579], [2.022, 3.496, 16.315], [5.766, 8.661, 22.762], [8.672, 1.112, 15.802], [7.234, 1.662, 24.157], [2.312, 9.997, 20.183], [4.65, 10.411, 23.057], [8.652, 10.129, 17.338], [3.277, 3.412, 24.546], [3.448, 6.718, 17.279], [8.478, 5.15, 22.569], [9.357, 5.195, 20.296], [0.844, 6.913, 24.582], [3.557, 2.253, 18.59], [3.284, 10.412, 24.53], [4.113, 3.445, 20.883], [0.507, 1.664, 22.774], [3.226, 1.673, 22.579], [7.023, 6.938, 18.881], [8.091, 8.204, 17.666], [1.982, 5.156, 24.164], [8.527, 3.411, 24.537], [8.192, 0.802, 18.899], [0.518, 8.66, 22.765], [10.55, 11.114, 17.72], [8.49, 8.662, 22.564], [3.991, 8.611, 20.234], [10.025, 7.108, 17.101], [6.094, 8.428, 19.751], [0.843, 10.407, 24.581], [3.373, 5.073, 18.571], [10.396, 3.126, 18.078], [2.618, 7.658, 13.425], [4.882, 9.024, 13.969], [6.557, 7.741, 15.5], [2.754, 9.035, 15.656], [0.136, 4.236, 12.546], [2.165, 7.342, 20.425], [10.472, 2.348, 16.015], [8.674, 6.257, 15.727], [5.665, 6.276, 17.678], [5.518, 3.853, 18.823], [1.622, 0.715, 12.933], [3.654, 3.412, 11.424], [7.259, 10.189, 20.851], [1.904, 5.503, 11.793], [2.302, 2.75, 13.731], [5.481, 9.876, 11.83], [6.917, 4.56, 14.671]]}, "run_times": ["melt and quench of 2 cells with the learned potential PET-MAD, 64 runs (161 atoms): 2,506 to 7,075 s each on 4 vCPUs (AMD EPYC, Intel Xeon).", "r²SCAN relaxation, 128 runs (161 atoms): 135 to 1,122 s each on 16 vCPUs (AMD EPYC, Intel Xeon).", "HSE06 single point, 4 runs (161 atoms): 545 to 1,214 s each on 16 vCPUs (AMD EPYC, Intel Xeon)."]}